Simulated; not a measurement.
{"formula": "LiPa8S17", "space_group": "C2/m", "property": "electric field gradients and quadrupole couplings", "method": {"name": "r²SCAN", "program": "dft", "known_error": "In our tests on 74 crystals, none a known magnet or with a U, 83 quadrupole couplings lay typically 10% from the measured ones, but small ones can be far off, and in four salts with nearly degenerate d orbitals Fe's Mössbauer splittings were mostly 1.6 to 3 times too large."}, "notes": ["The gradients are for atoms at rest. Vzz is the tensor's principal value of largest size. A coupling is the size of eQVzz/h, for the isotope's tabulated quadrupole moment Q (Stone, IAEA, INDC(NDS)-0833, 2021). A site's number counts its element's sites in the structure's order.", "Spin–orbit coupling is left out, which can move the gradients at and beside Pa. In our tests it moved some heavy elements' by next to nothing, and Bi's in Bi₂Se₃ by over half.", "The gradients are those of the magnetic state, whose order, uneven filling of the orbitals or slight distortion can give a site a gradient or an asymmetry that the structure's symmetry forbids. Where it makes a site's atoms differ, the largest is given. An NQR line leaves out the hyperfine field of that order, which would split it.", "The remaining notes are on the crystal's structure and ground state.", "Few compounds of Pa have been made, so a missing competing phase is likelier than usual.", "A partly filled 5f shell has several states in r²SCAN, and a calculation can end in one that is up to 0.1 eV per atom above the lowest, with another gap and another ranking of the magnetic orders.", "r²SCAN puts the filled 5f levels of protactinium too high and the empty ones too low, which can close a gap, and then makes its magnetic order unreliable.", "r²SCAN can give a metal moments that are too large, or that the real one lacks, and can choose the wrong order."], "caution": "Some of these results are doubtful; see the notes after them.", "structure": {"cell": {"a": 13.464, "b": 8.41, "c": 10.502, "beta": 101.72}, "sites": [["Li", "2a", 0, 0, 0], ["Pa", "4i", 0.2023, 0, 0.4566], ["Pa", "4i", 0.313, 0, 0.9808], ["Pa", "8j", 0.0591, 0.2408, 0.7051], ["S", "2c", 0, 0, 0.5], ["S", "4i", 0.0603, 0, 0.2301], ["S", "4i", 0.2132, 0, 0.7208], ["S", "4i", 0.3036, 0, 0.2478], ["S", "4i", 0.4802, 0, 0.8318], ["S", "8j", 0.1271, 0.3046, 0.4679], ["S", "8j", 0.1355, 0.194, 0.9644]], "relaxed_in": "r²SCAN", "starting_structure": "a guess, made by putting other elements into another crystal's structure, and relaxing or resizing it with learned potentials"}, "values": {"sites": {"Li": {"Vzz_1e21_V_per_m2": -0.05, "asymmetry": 0.31, "Vzz_axis": "at 22° to its shortest bond (to S)", "isotope": "7Li", "quadrupole_coupling_size_MHz": 0.047, "highest_NQR_line_MHz": 0.024}, "Pa1": {"Vzz_1e21_V_per_m2": null}, "Pa2": {"Vzz_1e21_V_per_m2": null}, "Pa3": {"Vzz_1e21_V_per_m2": null}, "S1": {"Vzz_1e21_V_per_m2": -1.13, "asymmetry": 0.83, "isotope": "33S", "quadrupole_coupling_size_MHz": 1.9, "highest_NQR_line_MHz": 1.05}, "S2": {"Vzz_1e21_V_per_m2": -2.96, "asymmetry": 0.25, "isotope": "33S", "quadrupole_coupling_size_MHz": 4.96, "highest_NQR_line_MHz": 2.51}, "S3": {"Vzz_1e21_V_per_m2": 1.5, "asymmetry": 0.5, "isotope": "33S", "quadrupole_coupling_size_MHz": 2.51, "highest_NQR_line_MHz": 1.31}, "S4": {"Vzz_1e21_V_per_m2": -1.53, "asymmetry": 0.41, "isotope": "33S", "quadrupole_coupling_size_MHz": 2.57, "highest_NQR_line_MHz": 1.32}, "S5": {"Vzz_1e21_V_per_m2": 1.04, "asymmetry": 0.69, "isotope": "33S", "quadrupole_coupling_size_MHz": 1.75, "highest_NQR_line_MHz": 0.942}, "S6": {"Vzz_1e21_V_per_m2": -1.36, "asymmetry": 0.79, "isotope": "33S", "quadrupole_coupling_size_MHz": 2.28, "highest_NQR_line_MHz": 1.25}, "S7": {"Vzz_1e21_V_per_m2": 1.05, "asymmetry": 0.94, "isotope": "33S", "quadrupole_coupling_size_MHz": 1.76, "highest_NQR_line_MHz": 1.0}}}, "ground_state": {"method": "r²SCAN", "program": "dft", "energy_above_hull_meV_per_atom": 0, "magnetic_order": "ferromagnetic"}, "notes_on_the_results": {"notes": ["In 10²¹ V/m², Vzz comes out as −6.94 (asymmetry 0.26) at Pa1, +26.2 (asymmetry 0.74) at Pa2 and +6.44 (asymmetry 0.09) at Pa3. That isn't given as a value, since the f shell may be partly filled, and this calculation can't be relied on for which of its orbitals are filled.", "At S1, S2, S3, S4, S5, S6 and S7, a coarser mesh of k-points may change the gradient by up to a quarter, or by 0.04 × 10²¹ V/m² where it is small.", "Where the asymmetry is near 1, Vzz's sign and axis say little.", "The remaining notes are on the crystal's structure and ground state.", "The ground state's moments on protactinium are the spins alone, without the orbital moments that spin–orbit coupling brings. The real moments on protactinium, and their order, may be quite different, or they may vanish.", "Spin–orbit coupling takes the ground state's density of states at the Fermi level from 0.42 to 0.69 per eV per atom. So large a change may come from a sharp peak, and is then unreliable."]}, "run_times": {"this_property": ["r²SCAN single point with electric field gradients, 2 runs (26 atoms, spin-polarised): 3.6 min (96 k-points) and 5.2 min (192 k-points) on 16 vCPUs (Intel Xeon)."]}}